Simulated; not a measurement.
{"material": "amorphous Zr₆₂Ti₂₇Y₁₁ oxide", "family": "amorphous high-κ oxides", "design": {"base": "Zr", "second": "Y", "second_percent": 11, "third": "Ti", "third_percent": 27, "fourth": null, "fourth_percent": 0, "nitrogen": 0}, "nominal_atomic_percent": {"O": 66.04, "Ti": 9.17, "Y": 3.74, "Zr": 21.05}, "method": "One cell of this glass, which learned potentials quenched from the melt and DFT then relaxed. One cell's values scatter about the glass's. Springs kept the hot anions from pairing. So fast a quench leaves more disorder than a real glass has, and the composition may really crystallise or unmix. VASP then calculated the cells in r²SCAN+rVV10 at one k-point, without spin. A cell counts as relaxed if no force is over 0.15 eV/Å. A learned potential proposes how the ions follow a strain or a field, and directions in which it slides are pinned. That can leave one cell's modulus a fifth too high. The moduli are Voigt's averages, an upper bound. Neighbours are counted within 1.32 times the cation's usual distance to its three nearest anions, and their means are over the cations. The mean bond length averages each kind of bond's median. The formation energy is from the elements' crystals and molecules, whose runs had their own cutoff and k-meshes, with no correction. The electrons' responses are plain r²SCAN's. The spectrum is of independent electrons on a finer mesh, with the empty bands raised by HSE06's shift. Tauc's line is fitted where α is 30,000 to 200,000 per cm, and no gap is given where it ends well below the cells' lowest transitions. The index is at 633 nm, from ε∞ in a finite field, with that spectrum's dispersion.", "check_against_measurements": {"summary": "Against measurements on dense films and bulk glasses of oxides and oxynitrides, this method's mean error, and its root-mean-square error in a change, were: density 1% low and 5% (45 cases); Young's modulus 18% low and 21% (29 cases); index 1% high and 3% (34 cases); dielectric constant κ 3% low and 37% (76 cases); Tauc gap 13% low and 23% (31 cases, and 1 with no value). Over amorphous materials of all sorts, they were 1% high and 2% for 50 bond lengths, and 1% high and 13% for 53 coordination numbers. No formation energy or thermal conductivity was compared.", "properties": {"density": {"bar": "met", "least_change_taken_as_resolved": "12%"}, "Young's modulus": {"bar": "missed, with an error in a change of 21% (23% among films), against a bar of 11% and 64% for predicting no change", "least_change_taken_as_resolved": "26%"}, "refractive index": {"bar": "missed, with an error in a change of 4.1% among films, against a bar of 3.5% and 19% for predicting no change", "least_change_taken_as_resolved": "7%"}, "dielectric constant κ": {"bar": "missed, with an error in a change of 37% (45% among films), against a bar of 15% and 90% for predicting no change", "least_change_taken_as_resolved": "57%"}, "Tauc gap": {"bar": "missed, with an error in a change of 23%, against a bar of 9% and 39% for predicting no change", "least_change_taken_as_resolved": "26%"}, "mean bond length": {"bar": "missed, with an error in a change of 2.7% among films, against a bar of 2% and 22% for predicting no change", "least_change_taken_as_resolved": "4%"}, "mean coordination number": {"bar": "missed, with an error in a change of 13% (15% among films), against a bar of 10% and 69% for predicting no change", "least_change_taken_as_resolved": "17%"}}}, "known_limit": "In the comparison with measurements, five of nine films with much La or Zr had a calculated κ of 1.6 to 1.8 times the measured one, though two of LaLuO₃ had a third too little. So a rise in κ that comes from adding either may not be real.", "atoms_in_the_cell": {"O": 66, "Ti": 9, "Y": 4, "Zr": 21}, "density_g_per_cm3": 5.123, "youngs_modulus_gpa": 137.532, "mean_coordination": 6.353, "mean_bond_length_angstrom": 2.117, "formation_energy_ev_per_atom": -3.605, "bulk_modulus_gpa": 127.936, "shear_modulus_gpa": 52.063, "failures": [], "structure_from_the_learned_potential": {"cubic_cell_side_angstrom": 10.678, "positions_angstrom": {"O": [[1.277, 0.111, 6.685], [1.39, 3.348, 0.82], [1.34, 2.885, 6.682], [6.613, 3.284, 10.244], [3.91, 3.7, 6.022], [2.419, 9.432, 4.371], [1.71, 3.43, 4.071], [6.339, 6.531, 9.592], [8.329, 8.472, 3.782], [10.073, 1.477, 8.573], [4.608, 7.662, 0.862], [7.443, 3.921, 5.125], [4.144, 9.376, 6.84], [1.634, 2.529, 9.127], [3.058, 5.476, 2.492], [0.726, 9.91, 9.252], [8.802, 5.691, 10.29], [10.087, 8.872, 1.699], [0.968, 5.929, 0.237], [4.553, 10.099, 2.081], [0.379, 6.03, 2.912], [5.311, 1.866, 7.664], [8.218, 8.726, 9.807], [3.829, 6.509, 5.144], [5.158, 8.787, 4.16], [9.519, 2.923, 0.093], [1.992, 8.397, 1.963], [7.544, 3.481, 2.596], [2.912, 8.392, 9.612], [3.407, 0.463, 8.811], [0.115, 0.045, 4.357], [6.799, 8.742, 6.803], [2.407, 1.038, 3.247], [1.995, 5.93, 8.279], [0.18, 8.097, 4.343], [9.364, 0.302, 10.467], [3.688, 3.964, 8.515], [10.002, 4.549, 6.48], [3.948, 5.49, 10.41], [7.681, 0.346, 8.274], [1.889, 0.175, 0.73], [0.1, 4.566, 8.883], [5.856, 6.505, 2.719], [9.978, 2.466, 4.76], [9.068, 6.084, 4.607], [1.344, 8.13, 6.845], [4.977, 1.923, 3.434], [5.305, 9.389, 9.489], [10.214, 7.615, 8.883], [8.467, 3.256, 7.887], [5.841, 0.386, 5.549], [8.643, 6.133, 2.063], [9.968, 3.805, 2.691], [9.546, 9.205, 6.598], [3.338, 1.262, 5.706], [4.483, 6.774, 7.777], [7.029, 8.9, 1.541], [1.375, 5.775, 5.656], [7.001, 0.88, 0.401], [6.287, 4.58, 7.42], [5.086, 4.053, 1.753], [6.67, 6.53, 5.289], [4.256, 1.798, 0.698], [10.284, 1.053, 2.037], [7.743, 0.971, 2.853], [8.539, 6.438, 7.398]], "Ti": [[8.223, 6.981, 9.291], [5.56, 8.44, 2.31], [0.492, 9.389, 5.641], [4.501, 5.756, 1.566], [10.522, 3.122, 7.813], [9.193, 2.191, 3.124], [7.978, 4.641, 6.736], [4.721, 7.698, 9.615], [9.67, 7.429, 2.974]], "Y": [[3.057, 3.058, 2.398], [0.997, 8.093, 0.024], [2.173, 7.133, 3.791], [5.673, 2.592, 5.549]], "Zr": [[6.181, 2.235, 1.719], [5.143, 7.751, 5.999], [3.191, 2.169, 7.611], [2.367, 9.523, 7.947], [8.078, 1.944, 9.565], [5.555, 4.618, 9.248], [9.457, 9.817, 8.641], [1.349, 1.601, 5.017], [8.217, 7.847, 5.644], [10.086, 4.819, 0.934], [5.807, 10.563, 7.539], [3.21, 5.395, 6.68], [0.095, 4.553, 4.483], [7.394, 5.371, 3.52], [1.212, 10.104, 2.661], [4.204, 10.676, 4.229], [2.074, 4.515, 9.843], [0.444, 1.531, 10.557], [0.209, 6.29, 7.473], [3.88, 10.663, 0.196], [8.42, 10.312, 1.458]]}}, "structure_relaxed_by_dft": {"cubic_cell_side_angstrom": 10.68, "positions_angstrom": {"O": [[1.313, 0.105, 6.643], [1.288, 3.358, 0.897], [1.52, 2.926, 6.8], [6.686, 3.23, 10.208], [4.005, 3.759, 6.048], [2.41, 9.476, 4.39], [1.632, 3.423, 4.026], [6.32, 6.511, 9.726], [8.339, 8.506, 3.787], [10.164, 1.539, 8.524], [4.595, 7.778, 0.868], [7.414, 4.009, 5.185], [4.119, 9.429, 6.719], [1.955, 2.403, 9.356], [3.087, 5.423, 2.516], [0.733, 9.88, 9.172], [8.875, 5.586, 10.301], [10.103, 8.833, 1.643], [0.846, 5.84, 0.227], [4.548, 10.094, 2.106], [0.331, 5.9, 2.919], [5.41, 1.914, 7.627], [8.231, 8.667, 9.86], [3.787, 6.521, 5.174], [5.148, 8.778, 4.145], [9.553, 2.89, 0.109], [2.03, 8.313, 1.952], [6.92, 3.806, 2.573], [2.924, 8.523, 9.656], [3.572, 0.387, 8.715], [0.094, 0.222, 4.32], [6.768, 8.778, 6.806], [2.438, 1.032, 3.249], [1.958, 5.985, 8.311], [0.263, 8.25, 4.15], [9.418, 0.272, 10.414], [3.705, 4.047, 8.563], [9.872, 4.67, 6.459], [3.781, 5.847, 10.284], [7.694, 0.305, 8.306], [1.897, 0.064, 0.702], [0.178, 4.357, 8.681], [5.768, 6.484, 2.652], [10.148, 2.473, 5.247], [9.124, 6.216, 4.632], [1.328, 8.145, 6.763], [4.944, 1.982, 3.331], [5.341, 9.349, 9.453], [10.206, 7.591, 8.881], [8.401, 3.193, 7.814], [5.871, 0.394, 5.498], [8.634, 6.121, 2.088], [9.654, 3.547, 2.918], [9.582, 9.211, 6.552], [3.439, 1.303, 5.734], [4.441, 6.872, 7.78], [7.062, 8.992, 1.601], [1.339, 5.738, 5.675], [7.146, 0.955, 0.547], [6.26, 4.695, 7.631], [4.78, 4.094, 1.026], [6.651, 6.574, 5.294], [4.257, 1.642, 0.636], [10.432, 0.937, 1.977], [8.052, 0.977, 3.085], [8.464, 6.483, 7.459]], "Ti": [[8.228, 6.915, 9.374], [5.574, 8.469, 2.313], [0.547, 9.411, 5.61], [4.404, 5.861, 1.461], [10.402, 3.039, 7.476], [9.602, 1.74, 3.474], [7.852, 4.682, 6.831], [4.7, 7.649, 9.565], [9.63, 7.448, 2.977]], "Y": [[2.99, 3.036, 2.334], [1.002, 8.034, 0.008], [2.151, 7.058, 3.787], [5.694, 2.584, 5.417]], "Zr": [[6.05, 2.375, 1.52], [5.109, 7.786, 5.978], [3.33, 2.201, 7.7], [2.387, 9.52, 7.923], [8.156, 1.94, 9.547], [5.473, 4.622, 9.468], [9.438, 9.754, 8.65], [1.519, 1.656, 5.086], [8.202, 7.886, 5.684], [10.042, 4.704, 1.101], [5.782, 10.589, 7.542], [3.19, 5.389, 6.709], [10.657, 4.543, 4.524], [7.328, 5.441, 3.556], [1.25, 10.046, 2.649], [4.227, 0.005, 4.213], [1.991, 4.495, 9.822], [0.518, 1.518, 10.534], [0.176, 6.244, 7.484], [3.879, 10.474, 0.17], [8.504, 10.351, 1.471]]}}, "run_times": ["melt and quench on the learned potential PET-MAD-S 1.6 (with VASP's single points, to correct its pressure), 6 runs (98 to 100 atoms): 4,254 to 9,367 s each on 4 vCPUs (AMD EPYC, Intel Xeon).", "r²SCAN+rVV10 relaxation in VASP, 6 runs (98 to 100 atoms): 453 to 1,515 s each on 16 vCPUs (AMD EPYC, Intel Xeon).", "r²SCAN response to a field in VASP, 4 runs (100 atoms): 1,196 to 1,930 s each on 16 vCPUs (AMD EPYC, Intel Xeon).", "r²SCAN+rVV10 force constants in VASP, 4 runs (100 atoms): 714 to 1,115 s each on 16 vCPUs (AMD EPYC).", "r²SCAN+rVV10 elastic constants in VASP, 6 runs (98 to 100 atoms): 1,042 to 1,520 s each on 16 vCPUs (AMD EPYC, Intel Xeon).", "HSE06 levels in VASP, 4 runs (100 atoms): 287 to 367 s each on 16 vCPUs (AMD EPYC).", "r²SCAN optical spectrum in VASP, 4 runs (100 atoms): 809 to 1,077 s each on 16 vCPUs (AMD EPYC, Intel Xeon)."]}